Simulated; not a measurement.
{"material": "amorphous SiO₂/largely crystalline HfO₂ with an oxide layer of Mg", "family": "dipole layers between amorphous silica and largely crystalline hafnia", "design": {"dopant": "Mg", "codopant": null, "share": 50}, "added_cations_1e14_per_cm2": {"Mg": 7.26}, "method": "Learned potentials made this structure. NEP89 quenched the two films, and PET-MAD relaxed them, and then, with every mass set to 25 u, melted the middle of the stack at 5000 K, held it at 3200 K for 4.5 ps, cooled it to 1400 K in 9 ps and then to 100 K, and relaxed it. r²SCAN at 500 eV (PAW, Γ point, dipole correction) then relaxed it for up to 12 steps, towards 0.12 eV/Å. Atoms tagged 0 stayed where the potentials put them, and those tagged 2 moved as one body. A threshold shift is the vacuum step of a blank, which is the same stack with a layer of HfO₂, less this stack's.", "check_against_measurements": "This method missed its check: for six elements, differences between mean shifts were 0.32 V off, where 0.25 was allowed and predicting no change gives 0.44. That supports a large change's direction, and not its size. The other quantities are unchecked.", "limits": "There is no silicon channel, gate metal or fixed charge, and the layer was put at the interface by hand. The potentials have no explicit long-range electrostatics. PET-MAD's energies favour large dipoles more than r²SCAN's do, so it probably exaggerates differences between layers. The slab's free faces can set its gap.", "note": "This is one small glass. Its step scatters by about 0.8 V from glass to glass, so only the mean of many is a prediction. A state's shares are as the DFT code divides it among the atoms, and another division would give other shares.", "caution": "Some of these results are doubtful; see the notes after them.", "zero_of_the_shifts": "The blank only adds HfO₂ to HfO₂, which should shift nothing, yet its vacuum step lies 0.26 ± 0.05 V from that of the stack with no layer, for an unknown cause. So the zero of these shifts is unsure by about that much, and those from the blank were mostly more negative than the measured ones.", "threshold_shift_of_all_cells_V": {"mean": -0.404, "standard_error": 0.085, "cells": 128, "mean_from_the_stack_with_no_layer": -0.139}, "r2SCAN": {"vacuum_step_hafnia_less_silica_eV": -1.098, "slab_gap_eV": 4.342, "highest_filled_state_shares": {"O": 0.93, "Si": 0.0, "Hf": 0.04, "Mg": 0.02}, "lowest_empty_state_shares": {"O": 0.4, "Si": 0.0, "Hf": 0.6, "Mg": 0.0}, "threshold_shift_V": -0.422, "largest_force_left_eV_per_angstrom": 0.11, "dopants": {"Mg": {"effective_coordination_number": 4.11, "oxygen_bond_angstrom": 1.987, "share_of_its_oxygens_on_Si": 0.28, "share_of_its_oxygens_on_Hf": 0.84}}, "Si_O_Si_bridges": 44, "oxygens_on_one_Si": 8, "O_O_bonds": 0}, "structure_from_the_learned_potentials": {"cell_angstrom": [10.5, 10.5, 28.0], "elements": "O Si O Si O O O Si O O Si Si O O Si Si O Si O Si O O O O O O Si O O Si Si O Si O O O O O O O O O Si O Si Si Si Si O O O O O O O O Si Si O O O O Si Si O O Si O O O O Si O O Hf O Hf O O O O O O O Hf Hf O Hf O O O O O O O O O O O Hf O Hf O O O Hf Hf O Hf O Hf O O O O Hf O O O O O Hf Hf Hf O Hf O Hf O O O O O Hf Hf O Hf Hf Hf O Hf O Hf O O Mg Mg O O Mg O O Mg Mg Mg Mg O O Mg O", "tags": "1001101011100111000101100011100111001000000110010111100010001011001111101211211111111112221221112222222121112221222121212221111122212112222111221111111111111111", "positions_angstrom": [[8.545, 2.363, 14.374], [8.084, 5.656, 6.595], [2.458, 1.23, 7.791], [1.805, 0.735, 12.26], [4.04, 6.197, 9.967], [4.621, 7.228, 5.5], [2.483, 2.943, 9.837], [8.967, 0.831, 7.179], [3.61, 6.971, 12.608], [6.02, 8.034, 10.487], [2.792, 3.324, 11.368], [7.81, 8.662, 6.796], [7.625, 8.585, 8.43], [8.207, 6.668, 10.621], [3.037, 6.351, 11.298], [6.588, 9.197, 9.515], [8.011, 5.58, 8.223], [2.859, 3.557, 5.762], [8.404, 7.239, 6.268], [0.308, 9.91, 14.802], [5.014, 1.647, 7.238], [7.765, 8.441, 12.439], [0.76, 0.104, 13.374], [6.356, 9.006, 6.164], [0.539, 3.223, 7.96], [4.599, 8.04, 7.963], [5.919, 2.791, 11.218], [9.392, 4.494, 10.238], [6.344, 6.36, 12.657], [5.016, 5.669, 5.914], [3.93, 6.607, 8.39], [6.48, 1.818, 12.508], [1.242, 7.394, 9.219], [2.45, 4.849, 11.643], [9.648, 1.973, 6.23], [4.716, 5.544, 7.492], [1.221, 0.446, 10.734], [10.43, 6.488, 8.947], [6.643, 5.344, 5.83], [5.637, 10.237, 8.753], [2.336, 6.854, 8.147], [2.965, 3.714, 7.373], [6.07, 1.26, 8.385], [6.952, 4.037, 11.285], [7.001, 7.254, 11.541], [10.417, 3.417, 6.441], [4.815, 8.59, 6.434], [8.405, 9.707, 11.631], [9.85, 0.458, 8.474], [7.331, 10.225, 10.55], [8.593, 0.228, 12.829], [1.834, 2.388, 12.284], [1.752, 7.185, 10.73], [3.967, 4.629, 5.167], [7.546, 1.38, 7.737], [0.984, 8.976, 9.039], [8.125, 1.743, 12.948], [3.644, 0.997, 6.649], [3.87, 9.921, 6.219], [9.304, 4.615, 6.21], [4.394, 3.071, 11.645], [1.226, 3.705, 5.458], [9.024, 5.871, 9.458], [8.59, 4.042, 11.55], [8.76, 9.914, 6.391], [3.258, 1.998, 5.402], [0.182, 10.184, 9.706], [8.189, 0.59, 17.708], [5.968, 2.157, 9.738], [8.943, 2.462, 11.749], [9.711, 9.417, 10.775], [2.073, 2.758, 8.326], [3.914, 10.43, 15.509], [3.175, 9.142, 21.011], [7.269, 8.611, 15.078], [6.916, 8.407, 17.113], [1.423, 8.028, 21.297], [0.02, 10.071, 18.364], [1.357, 2.927, 15.012], [10.101, 7.71, 17.21], [1.277, 5.274, 18.441], [6.637, 0.135, 14.831], [3.104, 7.754, 16.975], [6.664, 2.941, 17.063], [3.236, 6.344, 18.378], [3.316, 1.381, 18.696], [4.886, 7.823, 19.02], [10.174, 0.115, 22.4], [8.422, 4.213, 22.826], [4.921, 4.212, 22.833], [5.349, 8.166, 15.095], [8.425, 1.407, 22.774], [1.425, 9.467, 22.823], [4.516, 2.488, 14.868], [5.289, 0.244, 18.081], [3.148, 5.054, 16.707], [10.172, 9.142, 21.01], [8.422, 9.464, 22.825], [4.923, 6.655, 22.776], [3.174, 5.362, 22.402], [10.17, 1.365, 20.815], [3.175, 0.112, 22.402], [1.42, 6.656, 22.768], [10.084, 2.836, 17.216], [1.419, 1.408, 22.772], [10.096, 1.461, 18.678], [4.895, 3.964, 16.377], [5.703, 5.096, 15.025], [6.673, 0.113, 22.402], [3.176, 3.893, 21.011], [8.421, 2.777, 21.3], [8.428, 7.896, 19.264], [6.669, 3.894, 21.012], [3.175, 1.366, 20.82], [4.924, 9.463, 22.829], [4.903, 0.818, 14.022], [6.668, 6.616, 20.82], [2.896, 10.072, 17.988], [6.671, 9.144, 21.01], [8.364, 5.556, 18.277], [10.173, 6.615, 20.815], [8.422, 8.028, 21.299], [6.672, 5.362, 22.404], [10.177, 6.465, 18.751], [4.9, 2.589, 19.223], [1.338, 3.934, 16.705], [1.465, 7.754, 19.098], [1.34, 8.965, 17.278], [1.426, 4.214, 22.825], [3.174, 6.616, 20.818], [4.926, 1.406, 22.778], [0.026, 5.073, 15.693], [8.424, 6.654, 22.769], [4.622, 9.174, 16.924], [6.624, 1.604, 18.631], [10.174, 3.891, 21.01], [4.923, 8.025, 21.301], [1.425, 2.777, 21.298], [10.174, 5.362, 22.399], [3.104, 2.523, 17.095], [6.686, 6.824, 18.622], [0.87, 8.41, 15.079], [4.922, 2.775, 21.302], [6.672, 1.368, 20.818], [5.265, 5.457, 18.032], [8.152, 1.048, 15.779], [8.77, 9.198, 17.842], [1.082, 0.204, 15.998], [8.273, 6.959, 14.867], [8.404, 3.793, 17.597], [8.406, 2.622, 19.244], [3.333, 0.381, 12.718], [10.21, 3.676, 14.26], [10.134, 6.914, 15.388], [2.535, 1.468, 15.517], [7.404, 5.442, 14.017], [8.944, 4.72, 12.975], [9.198, 9.86, 15.247], [4.816, 6.614, 13.978], [1.448, 2.215, 19.162]]}, "structure_after_r2SCAN": {"cell_angstrom": [10.5, 10.5, 28.0], "elements": "O Si O Si O O O Si O O Si Si O O Si Si O Si O Si O O O O O O Si O O Si Si O Si O O O O O O O O O Si O Si Si Si Si O O O O O O O O Si Si O O O O Si Si O O Si O O O O Si O O Hf O Hf O O O O O O O Hf Hf O Hf O O O O O O O O O O O Hf O Hf O O O Hf Hf O Hf O Hf O O O O Hf O O O O O Hf Hf Hf O Hf O Hf O O O O O Hf Hf O Hf Hf Hf O Hf O Hf O O Mg Mg O O Mg O O Mg Mg Mg Mg O O Mg O", "tags": "1001101011100111000101100011100111001000000110010111100010001011001111101211211111111112221221112222222121112221222121212221111122212112222111221111111111111111", "positions_angstrom": [[8.552, 2.384, 14.263], [8.084, 5.656, 6.595], [2.458, 1.23, 7.791], [1.827, 0.755, 12.146], [4.036, 6.196, 9.96], [4.621, 7.228, 5.5], [2.528, 2.973, 9.814], [8.967, 0.831, 7.179], [3.614, 6.997, 12.576], [6.022, 8.035, 10.472], [2.813, 3.361, 11.345], [7.81, 8.662, 6.796], [7.625, 8.585, 8.43], [8.224, 6.672, 10.601], [3.028, 6.365, 11.282], [6.585, 9.198, 9.505], [8.011, 5.58, 8.223], [2.859, 3.557, 5.762], [8.404, 7.239, 6.268], [0.34, 9.905, 14.648], [5.014, 1.647, 7.238], [7.768, 8.444, 12.409], [0.767, 0.128, 13.234], [6.356, 9.006, 6.164], [0.539, 3.223, 7.96], [4.599, 8.04, 7.963], [5.923, 2.829, 11.174], [9.414, 4.477, 10.166], [6.36, 6.34, 12.608], [5.016, 5.669, 5.914], [3.93, 6.607, 8.39], [6.492, 1.816, 12.411], [1.239, 7.397, 9.212], [2.428, 4.872, 11.63], [9.648, 1.973, 6.23], [4.716, 5.544, 7.492], [1.221, 0.502, 10.632], [10.43, 6.488, 8.947], [6.643, 5.344, 5.83], [5.637, 10.237, 8.753], [2.336, 6.854, 8.147], [2.965, 3.714, 7.373], [6.07, 1.26, 8.385], [6.978, 4.055, 11.224], [7.008, 7.244, 11.506], [10.417, 3.417, 6.441], [4.815, 8.59, 6.434], [8.423, 9.704, 11.594], [9.85, 0.458, 8.474], [7.345, 10.224, 10.524], [8.61, 0.237, 12.773], [1.855, 2.399, 12.221], [1.741, 7.195, 10.723], [3.967, 4.629, 5.167], [7.546, 1.38, 7.737], [0.984, 8.976, 9.039], [8.127, 1.746, 12.854], [3.644, 0.997, 6.649], [3.87, 9.921, 6.219], [9.304, 4.615, 6.21], [4.418, 3.151, 11.617], [1.226, 3.705, 5.458], [9.032, 5.871, 9.442], [8.616, 4.017, 11.47], [8.76, 9.914, 6.391], [3.258, 1.998, 5.402], [0.18, 10.187, 9.679], [8.237, 0.553, 17.535], [5.947, 2.175, 9.71], [8.942, 2.432, 11.634], [9.733, 9.403, 10.758], [2.073, 2.758, 8.326], [3.918, 10.383, 15.328], [3.222, 9.143, 20.765], [7.321, 8.574, 14.867], [6.968, 8.386, 16.914], [1.47, 8.029, 21.05], [0.074, 10.048, 18.153], [1.418, 2.929, 14.846], [10.176, 7.685, 16.978], [1.318, 5.254, 18.268], [6.669, 0.106, 14.671], [3.159, 7.718, 16.758], [6.722, 2.903, 16.848], [3.289, 6.333, 18.182], [3.374, 1.355, 18.468], [4.936, 7.828, 18.783], [10.221, 0.116, 22.153], [8.469, 4.213, 22.579], [4.968, 4.213, 22.587], [5.402, 8.153, 14.916], [8.472, 1.407, 22.528], [1.472, 9.467, 22.577], [4.569, 2.428, 14.695], [5.33, 0.248, 17.852], [3.196, 5.022, 16.546], [10.22, 9.143, 20.764], [8.469, 9.465, 22.579], [4.97, 6.656, 22.53], [3.222, 5.363, 22.155], [10.217, 1.366, 20.568], [3.222, 0.112, 22.156], [1.467, 6.657, 22.522], [10.102, 2.791, 16.971], [1.466, 1.409, 22.526], [10.14, 1.434, 18.445], [4.924, 3.891, 16.247], [5.735, 5.037, 14.911], [6.72, 0.114, 22.155], [3.223, 3.893, 20.764], [8.468, 2.778, 21.053], [8.492, 7.884, 19.024], [6.716, 3.894, 20.766], [3.222, 1.366, 20.573], [4.971, 9.464, 22.582], [4.931, 0.754, 13.873], [6.715, 6.617, 20.573], [2.957, 10.035, 17.804], [6.718, 9.145, 20.763], [8.404, 5.547, 18.029], [10.22, 6.615, 20.569], [8.469, 8.029, 21.053], [6.719, 5.362, 22.157], [10.218, 6.446, 18.511], [4.947, 2.597, 18.969], [1.395, 3.899, 16.561], [1.512, 7.743, 18.873], [1.408, 8.942, 17.077], [1.473, 4.215, 22.579], [3.221, 6.616, 20.572], [4.974, 1.407, 22.532], [0.091, 5.066, 15.565], [8.471, 6.654, 22.523], [4.682, 9.134, 16.75], [6.673, 1.584, 18.419], [10.221, 3.891, 20.764], [4.97, 8.026, 21.054], [1.472, 2.777, 21.052], [10.221, 5.363, 22.152], [3.17, 2.49, 16.871], [6.746, 6.813, 18.388], [0.932, 8.414, 14.871], [4.969, 2.776, 21.056], [6.719, 1.368, 20.572], [5.313, 5.441, 17.856], [8.172, 1.024, 15.624], [8.845, 9.164, 17.582], [1.116, 0.209, 15.831], [8.321, 6.912, 14.732], [8.446, 3.779, 17.354], [8.454, 2.624, 19.006], [3.356, 0.375, 12.547], [10.258, 3.667, 14.147], [10.212, 6.891, 15.157], [2.57, 1.449, 15.302], [7.435, 5.384, 13.931], [8.993, 4.696, 12.88], [9.235, 9.819, 15.117], [4.823, 6.557, 13.918], [1.496, 2.232, 18.893]]}, "notes_on_the_results": {"known_limit": "The melt's height was fixed by an assumed volume for each oxide, mostly near its crystal's, so the added thickness largely repeats that input, and says little about which volumes suit a glass. Also, the blank's own HfO₂ opens about two Si–O–Si bridges a cell, and leaves about four more oxygens on one Si, so a gain in bridges against the blank needn't mean that a layer makes any. "}, "run_times": ["melt and quench of 2 cells with the learned potential PET-MAD, 64 runs (160 atoms): 1,959 to 4,689 s each on 4 vCPUs (AMD EPYC, Intel Xeon).", "r²SCAN relaxation, 128 runs (160 atoms): 95 to 532 s each on 16 vCPUs (AMD EPYC, Intel Xeon).", "HSE06 single point, 4 runs (160 atoms): 400 to 609 s each on 16 vCPUs (AMD EPYC, Intel Xeon)."]}